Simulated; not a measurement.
{"formula": "Y3Cu4Ge4", "space_group": "Immm", "property": "phonon-limited electrical resistivity", "method": {"name": "Harmonic phonons and their coupling to the electrons by linear response in r²SCAN, without spin–orbit coupling, and then the Boltzmann equation, whose result our own script scales to the converged plasma energy", "program": "dft", "known_error": "In our tests it gave 0.35 to 1.6 times the measured resistivities of 37 compounds, and typically 0.85 times."}, "notes": ["The mesh of phonons stands for a supercell 13 Å wide. The electrons' smearing of 0.4 eV, with which the phonons were calculated, can hide a weak charge-density wave. For the sums over the Fermi surface, the phonons and their coupling were interpolated onto a much denser mesh.", "The resistivity that is given without an axis is the inverse of the conductivity's mean over directions, the mean free path is a mean too, and the plasma energy a root mean square.", "In our tests on 20 superconductors, λ in r²SCAN was typically 1.5 times the value inferred from experiment."], "caution": "Some of these results are doubtful; see the notes after them.", "structure": {"cell": {"a": 4.184, "b": 6.628, "c": 13.88}, "sites": [["Y", "2a", 0, 0, 0], ["Y", "4j", 0.5, 0, 0.3693], ["Cu", "8l", 0, 0.3119, 0.3314], ["Ge", "4h", 0, 0.1907, 0.5], ["Ge", "4i", 0, 0, 0.2169]], "relaxed_in": "r²SCAN", "starting_structure": "a calculated one from the Materials Project"}, "values": {"resistivity_300K_microohm_cm": 21, "resistivity_by_axis_300K_microohm_cm": {"a": 14, "b": 24, "c": 34}, "resistivity_rise_300K_percent_per_K": 0.36, "resistivity_77K_microohm_cm": 3.3, "resistivity_of_8nm_wire_along_best_of_three_axes_300K_microohm_cm": 31, "current_weighted_mean_free_path_300K_nm": 16, "drude_lifetime_300K_fs": 23, "electronic_thermal_conductivity_by_wiedemann_franz_300K_W_per_m_K": 35, "plasma_energy_eV": 3.2, "plasma_energy_by_axis_eV": {"a": 3.9, "b": 3.0, "c": 2.5}, "root_mean_square_fermi_speed_1e6_m_per_s": 0.61, "states_of_both_spins_at_fermi_level_per_eV_per_atom": 0.19, "electron_phonon_coupling_lambda": 0.18, "transport_electron_phonon_coupling": 0.18, "phonon_energy_below_which_half_of_the_transport_coupling_lies_meV": 17, "phonon_energy_below_which_half_of_the_resistivity_at_77K_lies_meV": 14}, "ground_state": {"method": "r²SCAN", "program": "dft", "energy_above_hull_meV_per_atom": 0, "magnetic_order": "none"}, "notes_on_the_results": {"notes": ["In μΩ cm, the resistivity is 1207 times the transport coupling, λ_tr, over the square of the plasma energy in eV, times 0.96 for how fully 300 K excites the phonons, and times 0.99 for the rest: the current favours the states that scatter least, and the bands change within kT of the Fermi level. The rise with temperature and the value at 77 K are by Ziman's formula, which at 77 K lay 10 to 80% above the full Boltzmann equation in our tests.", "The wire is a square one along a, the best of three directions at right angles, whose walls scatter every electron diffusely. Wires in other directions may differ: in our two tests on cubic metals, they gave up to 7% more in NiAl, and about twice as much in ReO₃.", "The mean free path isn't scaled to the converged plasma energy, and its convergence with the mesh for the Fermi surface wasn't checked. With an eighth of the points on the mesh for the Fermi surface, the resistivity comes out within 1%, and the wire's differs by under 1%. The full mesh's density of states is within 3% of the converged one. The phonons' own mesh wasn't refined. The phonons were calculated directly at none of the wavevectors that would double the primitive cell, so an instability there could be missed."]}, "run_times": {"this_property": ["r²SCAN single point, 2 runs (11 atoms): 7 s (48 k-points) and 32 s (480 k-points) on 4 vCPUs (Intel Xeon).", "r²SCAN relaxation (11 atoms, 192 k-points, 4 steps): 18 s on 16 vCPUs (Intel Xeon).", "r²SCAN DFPT electron–phonon coupling with its ground state, Boltzmann resistivity and Eliashberg equations (11 atoms, 243 k-points, 9-point q-mesh, 4,608-point fine k- and q-mesh): 65 min on 60 vCPUs (Intel Xeon).", "Together these used 65 vCPU-hours."]}}